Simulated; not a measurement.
{"material": "amorphous Sn₆₆Zn₂₉Si₅ oxide", "family": "amorphous oxide semiconductors", "design": {"base": "Sn", "second": "Si", "second_percent": 5, "third": "Zn", "third_percent": 29, "fourth": null, "fourth_percent": 0}, "nominal_atomic_percent": {"O": 63.1, "Si": 1.85, "Sn": 24.35, "Zn": 10.7}, "method": "One cell of this glass, which learned potentials quenched from the melt and DFT then relaxed. One cell's values scatter about the glass's. Springs kept the hot anions from pairing. So fast a quench leaves more disorder than a real glass has, and the composition may really crystallise or unmix. VASP then calculated the cells in r²SCAN+rVV10 at one k-point, without spin. A cell counts as relaxed if no force is over 0.15 eV/Å. A learned potential proposes how the ions follow a strain or a field, and directions in which it slides are pinned. That can leave one cell's modulus a fifth too high. The moduli are Voigt's averages, an upper bound. Neighbours are counted within 1.32 times the cation's usual distance to its three nearest anions, and their means are over the cations. The mean bond length averages each kind of bond's median. The formation energy is from the elements' crystals and molecules, whose runs had their own cutoff and k-meshes, with no correction. The electrons' responses are plain r²SCAN's. ε∞ is from our DFT code, by perturbation theory on a 3×3×3 mesh, with the cells as VASP had relaxed them. The ions' part of κ is VASP's, with Born charges from a finite field at one k-point. The spectrum is VASP's, of independent electrons on a 3×3×3 mesh, with the empty bands raised by HSE06's shift. Tauc's line is fitted where α is 30,000 to 200,000 per cm, and no gap is given where it ends well below the cells' lowest transitions. The index is at 633 nm, from our DFT code's ε∞, with that spectrum's dispersion.", "check_against_measurements": {"summary": "Against measurements on dense films and bulk glasses of oxides and oxynitrides, this method's mean error, and its root-mean-square error in a change, were: density 1% low and 5% (45 cases); Young's modulus 18% low and 21% (29 cases); index 1% high and 3% (34 cases); dielectric constant κ 3% low and 37% (76 cases); Tauc gap 13% low and 23% (31 cases, and 1 with no value). Over amorphous materials of all sorts, they were 1% high and 2% for 50 bond lengths, and 1% high and 13% for 53 coordination numbers. No formation energy or thermal conductivity was compared. Those cases had ε∞ from VASP's finite field at one k-point, so the index and κ with our DFT code's ε∞ haven't been compared with measurements.", "properties": {"density": {"bar": "met", "least_change_taken_as_resolved": "12%"}, "Young's modulus": {"bar": "missed, with an error in a change of 21% (23% among films), against a bar of 11% and 64% for predicting no change", "least_change_taken_as_resolved": "26%"}, "refractive index": {"bar": "missed, with an error in a change of 4.1% among films, against a bar of 3.5% and 19% for predicting no change", "least_change_taken_as_resolved": "7%"}, "dielectric constant κ": {"bar": "missed, with an error in a change of 37% (45% among films), against a bar of 15% and 90% for predicting no change", "least_change_taken_as_resolved": "57%"}, "mean bond length": {"bar": "missed, with an error in a change of 2.7% among films, against a bar of 2% and 22% for predicting no change", "least_change_taken_as_resolved": "4%"}, "mean coordination number": {"bar": "missed, with an error in a change of 13% (15% among films), against a bar of 10% and 69% for predicting no change", "least_change_taken_as_resolved": "17%"}}}, "atoms_in_the_cell": {"O": 62, "Si": 2, "Sn": 24, "Zn": 10}, "density_g_per_cm3": 6.042, "youngs_modulus_gpa": 88.328, "mean_coordination": 5.306, "mean_bond_length_angstrom": 2.033, "formation_energy_ev_per_atom": -1.779, "static_dielectric_constant": 13.724, "refractive_index": 2.088, "tauc_gap_ev": 2.219, "bulk_modulus_gpa": 99.763, "shear_modulus_gpa": 32.655, "electronic_dielectric_constant": 4.133, "hse06_gap_between_levels_at_gamma_ev": 1.509, "failures": [], "structure_from_the_learned_potential": {"cubic_cell_side_angstrom": 10.795, "positions_angstrom": {"O": [[6.97, 9.161, 2.02], [1.483, 10.267, 3.104], [6.954, 5.081, 0.398], [7.577, 10.188, 10.404], [10.515, 6.597, 9.836], [3.38, 6.162, 5.737], [10.517, 5.338, 7.428], [9.55, 4.074, 9.883], [2.722, 0.998, 0.678], [5.503, 5.329, 8.811], [1.669, 7.694, 1.207], [8.703, 7.942, 0.477], [4.972, 3.34, 1.248], [3.847, 6.197, 0.419], [5.331, 7.789, 4.693], [8.132, 0.551, 7.636], [4.186, 3.071, 9.648], [2.756, 1.723, 6.624], [4.743, 0.132, 9.64], [2.314, 5.093, 8.105], [6.136, 5.263, 3.169], [8.102, 7.347, 3.706], [2.699, 8.014, 3.972], [6.608, 9.099, 7.531], [9.601, 1.324, 10.159], [8.535, 2.812, 1.64], [0.612, 5.115, 2.949], [2.368, 9.09, 9.823], [4.648, 3.39, 6.73], [1.433, 9.959, 6.064], [9.759, 9.23, 8.307], [7.372, 9.905, 5.003], [8.054, 6.689, 8.826], [0.707, 2.526, 2.051], [6.153, 7.964, 10.468], [1.159, 7.558, 7.487], [1.191, 0.159, 8.362], [10.197, 2.255, 7.076], [8.799, 7.698, 6.363], [9.209, 5.468, 1.708], [0.354, 6.971, 5.007], [7.028, 1.94, 9.689], [0.443, 1.687, 4.484], [1.238, 4.631, 0.365], [8.962, 0.199, 2.362], [1.383, 2.836, 8.959], [4.3, 7.869, 8.6], [3.078, 4.726, 2.942], [6.039, 0.897, 1.443], [5.366, 0.555, 6.834], [10.286, 8.246, 2.86], [4.082, 9.256, 1.369], [5.974, 2.816, 4.395], [8.009, 3.637, 7.352], [9.894, 9.891, 4.89], [8.735, 5.017, 4.7], [0.314, 10.288, 0.694], [6.348, 6.088, 6.562], [4.723, 10.741, 4.296], [3.724, 8.781, 6.313], [3.297, 2.351, 3.875], [1.094, 4.074, 5.547]], "Si": [[7.317, 8.8, 0.456], [3.736, 7.583, 5.105]], "Sn": [[0.912, 8.86, 4.403], [1.625, 3.399, 3.731], [8.502, 9.289, 3.411], [2.144, 5.863, 1.649], [9.858, 6.248, 3.533], [7.921, 1.195, 0.702], [4.013, 8.156, 10.547], [8.669, 9.666, 6.605], [9.888, 7.236, 7.96], [6.16, 7.169, 8.29], [3.119, 3.236, 7.951], [0.879, 1.103, 6.412], [6.402, 0.216, 8.625], [8.827, 2.395, 8.626], [0.637, 4.734, 9.281], [8.648, 5.924, 10.604], [1.507, 5.858, 6.334], [2.293, 9.18, 7.843], [5.52, 9.646, 5.748], [4.576, 1.817, 5.334], [4.553, 1.581, 0.265], [6.901, 6.153, 4.716], [0.093, 0.754, 2.606], [5.091, 4.714, 10.617]], "Zn": [[10.682, 8.305, 0.853], [2.25, 9.87, 1.295], [5.269, 10.218, 2.532], [4.776, 3.766, 3.217], [7.407, 4.229, 2.192], [1.608, 1.232, 9.991], [6.239, 4.225, 7.293], [10.272, 3.791, 1.229], [10.37, 10.395, 9.659], [9.57, 3.978, 6.144]]}}, "structure_relaxed_by_dft": {"cubic_cell_side_angstrom": 10.774, "positions_angstrom": {"O": [[6.956, 9.153, 2.013], [1.48, 10.267, 3.107], [6.946, 5.039, 0.392], [7.573, 10.172, 10.378], [10.501, 6.602, 9.82], [3.385, 6.161, 5.738], [10.503, 5.319, 7.41], [9.541, 4.075, 9.869], [2.705, 0.986, 0.676], [5.488, 5.31, 8.79], [1.673, 7.677, 1.221], [8.687, 7.921, 0.474], [4.934, 3.321, 1.237], [3.847, 6.185, 0.417], [5.331, 7.786, 4.693], [8.125, 0.561, 7.621], [4.189, 3.035, 9.594], [2.756, 1.676, 6.634], [4.743, 0.075, 9.64], [2.328, 5.104, 8.113], [6.135, 5.271, 3.156], [8.09, 7.336, 3.685], [2.693, 7.986, 3.949], [6.6, 9.086, 7.519], [9.593, 1.334, 10.153], [8.541, 2.803, 1.654], [0.618, 5.091, 2.964], [2.344, 9.054, 9.802], [4.597, 3.417, 6.682], [1.406, 9.937, 6.046], [9.72, 9.203, 8.287], [7.351, 9.887, 4.988], [8.039, 6.673, 8.803], [0.735, 2.521, 2.029], [6.143, 7.944, 10.442], [1.148, 7.552, 7.47], [1.153, 0.164, 8.353], [10.174, 2.268, 7.059], [8.773, 7.685, 6.328], [9.204, 5.459, 1.701], [0.359, 6.951, 4.998], [7.008, 1.943, 9.673], [0.41, 1.707, 4.471], [1.262, 4.641, 0.376], [8.943, 0.193, 2.341], [1.36, 2.842, 8.95], [4.29, 7.855, 8.573], [3.098, 4.726, 2.967], [6.023, 0.895, 1.43], [5.363, 0.575, 6.833], [10.276, 8.232, 2.847], [4.078, 9.227, 1.376], [5.994, 2.78, 4.387], [7.982, 3.657, 7.372], [9.872, 9.885, 4.874], [8.723, 5.003, 4.684], [0.307, 10.271, 0.688], [6.338, 6.07, 6.549], [4.708, 10.723, 4.292], [3.709, 8.786, 6.296], [3.268, 2.296, 3.866], [1.187, 4.04, 5.576]], "Si": [[7.302, 8.784, 0.45], [3.735, 7.578, 5.095]], "Sn": [[0.911, 8.841, 4.381], [1.64, 3.392, 3.729], [8.485, 9.275, 3.398], [2.167, 5.86, 1.676], [9.848, 6.24, 3.52], [7.903, 1.199, 0.711], [4.002, 8.146, 10.52], [8.653, 9.658, 6.583], [9.859, 7.214, 7.928], [6.141, 7.149, 8.27], [3.087, 3.228, 7.923], [0.868, 1.107, 6.388], [6.392, 0.213, 8.611], [8.815, 2.398, 8.615], [0.648, 4.747, 9.277], [8.626, 5.907, 10.581], [1.516, 5.848, 6.332], [2.267, 9.184, 7.828], [5.507, 9.644, 5.744], [4.567, 1.826, 5.317], [4.527, 1.563, 0.251], [6.892, 6.154, 4.706], [0.085, 0.768, 2.6], [5.079, 4.691, 10.592]], "Zn": [[10.669, 8.271, 0.811], [2.244, 9.848, 1.305], [5.257, 10.201, 2.532], [4.799, 3.74, 3.193], [7.42, 4.227, 2.214], [1.534, 1.24, 10.007], [6.204, 4.201, 7.267], [10.275, 3.779, 1.221], [10.314, 10.362, 9.648], [9.516, 3.962, 6.133]]}}, "run_times": ["r²SCAN response to a field in our DFT code, 4 runs (98 to 100 atoms): 28 to 32 s each on one H100."]}